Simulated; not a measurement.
{"formula": "C9H13ClN2O5", "space_group": "P-1", "property": "effective masses", "method": {"name": "r²SCAN+rVV10 without spin–orbit coupling or phonons, as the bare bands' conductivity masses, averaged over each edge's carriers at 300 K", "program": "The DFT code and BoltzTraP2 26.3.1"}, "notes": ["A carrier's mass is the harmonic mean over directions.", "The distance to the next band is the least at one k-point, among the states within 0.1 eV of the edge.", "A density-of-states mass gives the effective density of states at 300 K, and can lie under the conductivity mass where a band isn't parabolic.", "Values are capped at 50 mₑ. A heavier mass is only rough, and the interpolation's noise can make it far too light.", "Coordinates of k are in the reciprocal axes of the conventional cell.", "The remaining notes are on the crystal's structure and ground state.", "In a crystal of molecules, the gap in r²SCAN+rVV10 was typically 35 to 45% narrower than by G₀W₀ in our tests."], "values": {"electron_mass_mₑ": 17, "electron_masses_by_direction_mₑ": {"at 9° from a": 8.1, "at 10° from the normal to the ac plane": 21, "at 2° from the normal to the ab plane": "over 50"}, "electron_density_of_states_mass_mₑ": 8.7, "effective_density_of_conduction_states_at_300_K_per_cm3": 6.4e+20, "conduction_bottom_at": "zone-boundary point k = (0.5, −0.5, 0)", "distance_to_the_next_conduction_band_eV": 0.09, "hole_mass_mₑ": 32, "hole_masses_by_direction_mₑ": {"at 12° from a": 18, "at 14° from c": 47, "at 9° from the normal to the ac plane": "over 50"}, "hole_density_of_states_mass_mₑ": 12, "effective_density_of_valence_states_at_300_K_per_cm3": 1.1e+21, "valence_top_at": "zone-boundary point k = (0, 0.5, 0)", "distance_to_the_next_valence_band_eV": 0.0}, "structure": {"cell": {"a": 4.818, "b": 8.852, "c": 13.022, "alpha": 91.6, "beta": 89.18, "gamma": 102.29}, "sites": [["C", "2i", -0.0071, 0.4714, 0.1752], ["C", "2i", 0.1259, 0.6384, 0.8975], ["C", "2i", 0.1181, 0.1816, 0.169], ["C", "2i", 0.1495, 0.7369, 0.535], ["C", "2i", 0.1823, 0.4353, 0.2456], ["C", "2i", 0.2083, 0.9286, 0.3912], ["C", "2i", 0.247, 0.2891, 0.2416], ["C", "2i", 0.2787, 0.7803, 0.4294], ["C", "2i", 0.3275, 0.5531, 0.3234], ["H", "2i", 0.0207, 0.0855, 0.6189], ["H", "2i", -0.034, 0.636, 0.3373], ["H", "2i", 0.0574, 0.4155, 0.8263], ["H", "2i", 0.0826, 0.2882, 0.4695], ["H", "2i", 0.1474, 0.8596, 0.9528], ["H", "2i", 0.1518, 0.0649, 0.1603], ["H", "2i", 0.2154, 0.6346, 0.5625], ["H", "2i", 0.2149, 0.8324, 0.5904], ["H", "2i", 0.2705, 0.6184, 0.9561], ["H", "2i", 0.2784, 1.0234, 0.4466], ["H", "2i", 0.3117, 0.9578, 0.3172], ["H", "2i", 0.3964, 0.2604, 0.2952], ["H", "2i", 0.5089, 0.792, 0.4318], ["O", "2i", 0.2779, 0.0848, 0.963], ["O", "2i", 0.2721, 0.8274, 0.1145], ["O", "2i", 0.3104, 0.1421, 0.7859], ["O", "2i", 0.417, 0.3441, 0.9124], ["O", "2i", 0.4303, 0.4498, 0.6478], ["N", "2i", 0.0617, 0.7785, 0.8978], ["N", "2i", 0.1762, 0.6555, 0.3552], ["Cl", "2i", 0.4325, 0.1858, 0.8856]], "relaxed_in": "r²SCAN+rVV10", "starting_structure": "a measured one from the Crystallography Open Database"}, "ground_state": {"method": "r²SCAN+rVV10", "program": "dft", "energy_above_hull_meV_per_atom": 461, "magnetic_order": "none"}, "notes_on_the_results": {"notes": ["Electrons, whose edge lies at the zone-boundary point k = (0.5, −0.5, 0): 8.10 mₑ at 9° from a, 21.4 at 10° from the normal to the ac plane and 110 at 2° from the normal to the ab plane, with a harmonic mean of 16.7. Their density-of-states mass, with all bands and valleys, is 8.68 mₑ. At the edge's own wavevector, the next band lies 0.17 eV higher. Among the states within 0.1 eV of the edge, that vertical distance falls to about 0.09 eV.", "Holes, whose edge lies at the zone-boundary point k = (0, 0.5, 0): 18.4 mₑ at 12° from a, 46.6 at 14° from c and 53 at 9° from the normal to the ac plane, with a harmonic mean of 31.8. Their density-of-states mass, with all bands and valleys, is 12.5 mₑ. At the edge's own wavevector, the next band lies 0.13 eV lower. Among the states within 0.1 eV of the edge, that vertical distance falls to zero.", "The remaining notes are on the crystal's structure and ground state.", "Its volume ends 9% smaller than in the measured structure from which it began. The calculation leaves out thermal and zero-point expansion."], "on_the_method": {"known_error": "We have no test on crystals of molecules or on bands as narrow as its electrons' and holes', whose masses depend strongly on the functional, and whose real carriers often hop as small polarons."}}, "run_times": {"this_property": ["r²SCAN+rVV10 single point with band energies, 5 runs (60 atoms, 20 k-points): from 12 s (bands at 1 k-point) to 33 s (bands at 320 k-points) on 16 vCPUs, summing to 1.9 min.", "BoltzTraP2, band interpolation and Boltzmann transport (60 atoms, 11 bands, 137 irreducible k-points): 4 s on 4 vCPUs (AMD EPYC).", "Together these used 30 vCPU-minutes."]}}